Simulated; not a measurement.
{"formula": "Cs2CdSnF6", "space_group": "P4/mmm", "property": "spin–orbit splittings at the band edges", "method": {"name": "r²SCAN with spin–orbit coupling", "program": "dft", "known_error": "In our tests on 11 semiconductors with no atom heavier than tellurium, r²SCAN's split-off energies were typically 5% under the measured ones (in Carrier and Wei, arXiv:cond-mat/0403409), while its gaps are usually too narrow, and its spin splittings have had only one test against measurement (Sakano et al., arXiv:1205.3005)."}, "notes": ["The bands, and so the gap, were made self-consistent with spin–orbit coupling, with no atom moved.", "The crystal has an inversion, which with time reversal keeps every level twofold, so no band's spins are split.", "The remaining notes are on the crystal's structure and ground state.", "The gap of a halide in r²SCAN is typically 25 to 35% too narrow, by our tests."], "values": {"r²SCAN_gap_without_the_coupling_eV": 1.25, "r²SCAN_gap_with_the_coupling_eV": 1.25, "valence_top_at": "M", "conduction_bottom_at": "Z", "valence_spin_splitting_meV": 0, "valence_spin_splitting_coefficient_α_eV_Å": 0, "conduction_spin_splitting_meV": 0, "conduction_spin_splitting_coefficient_α_eV_Å": 0}, "structure": {"cell": {"a": 4.616, "c": 9.204}, "sites": [["Cs", "2g", 0, 0, 0.2374], ["Cd", "1c", 0.5, 0.5, 0], ["Sn", "1d", 0.5, 0.5, 0.5], ["F", "2e", 0, 0.5, 0.5], ["F", "2f", 0, 0.5, 0], ["F", "2h", 0.5, 0.5, 0.2374]], "relaxed_in": "r²SCAN", "starting_structure": "a calculated one from the Alexandria database"}, "ground_state": {"method": "r²SCAN", "program": "dft", "energy_above_hull_meV_per_atom": 75, "magnetic_order": "none"}, "notes_on_the_results": {"notes": ["Without the coupling, neither edge is a threefold level that lies clear of the other bands, so no split-off energy is given."]}, "run_times": {"this_property": ["r²SCAN+SOC single point with band energies (10 atoms, 75 k-points, with a search for the band edges over many further k-points): 11 s on 16 vCPUs (Intel Xeon)."]}}